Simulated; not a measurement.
{"formula": "Na2LiPS4", "space_group": "I-42m", "property": "refractive index and optical absorption", "method": {"name": "r²SCAN by independent particles, moved to HSE06's gap, without excitons, local fields, phonons or spin–orbit coupling", "program": "dft", "known_error": "In our tests on 54 crystals with direct gaps over 1.2 eV, it missed the refractive index measured below the gap by 3% on average, while Abbe numbers were about a quarter too high, and absorption near the edge was often only half the measured."}, "notes": ["The onsets share the error of HSE06's gap. In our tests on 150 semiconductors to which it gave 1 to 4 eV, HSE06 missed the measured gap by 0.3 eV on average, and was up to about 1 eV too narrow in ionic ones.", "Coordinates of k are in the reciprocal axes of the conventional cell.", "The remaining notes are on the crystal's structure and ground state.", "The gap in r²SCAN is typically 20 to 30% too narrow, by our tests."], "values": {"refractive_index_at_long_wavelengths": 2.09, "electronic_permittivity": 4.38, "refractive_index_at_589_nm": 2.16, "refractive_index_at_589_nm_by_polarisation": {"across c": 2.14, "along c": 2.2}, "birefringence_at_long_wavelengths": 0.045, "birefringence_at_589_nm": 0.052, "abbe_number": 22, "onset_of_direct_absorption_at_1_per_μm_eV": 4.33, "onset_above_band_gap_eV": 0.92, "onset_of_direct_absorption_at_10_per_μm_eV": 5.13, "direct_absorption_at_589_nm_per_μm": 0, "efficiency_of_an_ideal_solar_cell_0.5_μm_thick_by_direct_absorption_percent": 0.1}, "structure": {"cell": {"a": 7.082, "c": 6.32}, "sites": [["Na", "4c", 0, 0.5, 0], ["Li", "2a", 0, 0, 0], ["P", "2b", 0, 0, 0.5], ["S", "8i", 0.1646, 0.1646, 0.3053]], "relaxed_in": "r²SCAN", "starting_structure": "a calculated one, made by putting other elements into a structure from the Materials Project or the Crystallography Open Database and relaxing it with the learned potential PET-OMat"}, "ground_state": {"method": "r²SCAN", "program": "dft", "energy_above_hull_meV_per_atom": 20, "magnetic_order": "none"}, "notes_on_the_results": {"notes": ["Every transition is moved up by 0.70 eV, which makes the least direct gap 3.41 eV, as in HSE06. That is also its band gap.", "The transition across r²SCAN's least direct gap, at the zone-boundary point k = (1, 0, 0), is forbidden or nearly so: its Kane energy 2|p|²/m is under 0.01 eV. The first transition at that point whose mean Kane energy is 1 eV or more lies 1.80 eV higher.", "Direct absorption that is under 1 per μm, but can still matter in a thick piece, begins at the least direct gap of 3.41 eV.", "Some polarisation reaches 1 per μm at 4.24 eV, and at 4.40 eV all of them do, a spread of 0.15 eV. By axis, it is first reached at 4.40 eV across c and 4.24 eV along c.", "Up to 10 eV, the mean ε₂, smoothed by 0.1 eV, has peaks of 8.0 at 5.8 eV, 7.7 at 6.9 eV and 8.4 at 8.6 eV.", "The remaining notes are on the crystal's structure and ground state.", "The crystal's relaxation began in space group P-42_1c with 16 atoms in the primitive cell, and ended within 0.03 Å of the higher symmetry of space group I-42m."]}, "run_times": {"this_property": ["HSE06 single point (8 atoms, 4×4×4 k-mesh): 5 s on 16 vCPUs (AMD EPYC).", "r²SCAN single point with independent-particle optics (8 atoms, 5×5×5 k-mesh, 57 bands, k·p interpolation between the k-points): 31 s on 4 vCPUs (Intel Xeon).", "r²SCAN single point with independent-particle optics (8 atoms, 5×5×5 k-mesh, 1 k-point for the optics, 16 empty bands): 12 s on 4 vCPUs (Intel Xeon).", "Together these used 4.2 vCPU-minutes."]}}